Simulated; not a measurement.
{"film": "amorphous In–Ga oxide (In:Ga = 2:1)", "defect": "one added H", "series": "Added H atoms in amorphous In–Ga oxide (In:Ga = 2:1), from site to site", "method": "Plane-wave PAW DFT in our DFT code, at the one k-point (¼, ¼, ¼) and at the film's own fixed lattice. r²SCAN found the structures, with the middle of a smooth cutoff at 330 eV in the searches and then at 540 eV. HSE06, DD-PBE0 and HISS are single points at those structures, at 510 eV. DD-PBE0 has 1/ε∞ = 0.259 of exact exchange, by the film's calculated ε∞, and HISS is a double range-separated hybrid. An even number of electrons was relaxed without spin, and then tested for a lower magnetic state in r²SCAN, but in the hybrids only at saddles with a narrow gap. \"HSE06, relaxed\" is no single point, but has each structure converged again in HSE06. At each charge DFT relaxed starting structures about the site, and for a full shell that stayed there a learned potential proposed more. The lowest form at the site was taken, which needn't be the lowest in the cell. Where hops were searched, it then settled, step by step, into any lower minimum that it reaches with its electrons kept, either over less than 0.2 eV or, if that minimum is no hop away, by a way no higher than its lowest hop. Values are for the settled form unless they say otherwise. H was searched throughout one sphere, of radius 3.5 Å about an O, so its forms lie at different places. At +1 it's a hydroxyl. At −1 it was searched as H⁻ on metal, and separately as a hydroxyl beside two electrons that metals trap within 4.2 Å of the H, and a level takes the lower of those in each method unless it says otherwise. That second search mostly began by drawing two metals together as the O between them made way. It had no learned potential, hops or settling, so how fast its form arises is unknown, and charge 0 wasn't started from it. A hop moves an O or H by over 1.5 Å to another site, or changes what an H is bonded to. It keeps any trapped electrons at every minimum and saddle on its way, and in r²SCAN has a barrier back of at least 0.15 eV. Its barrier is r²SCAN's highest saddle over the start, with no zero-point energy or correction for images. Where it has several, those within 0.1 eV of that one were tested too, and some lower ones, as where its prefactor is large. Its rate adds the waiting time over any of them that lengthens the wait by a quarter or more in some method. An untested one may still be the slowest. A rate is along that one way, and counts no time in any minimum but the start. A hop's end may fall further. A single hop may be undone, so these aren't the activation energies of diffusion. Climbing-image nudged elastic bands (NEBs) ran towards the likeliest neighbouring minima. A saddle was sought at each hump, and any that converged was relaxed down both sides, until saddles, or NEBs with no hump, joined the two ends, or a few rounds had run. The lowest hops found are given, with each sort of end in turn. Rates are from harmonic transition-state theory with quantum modes and no thermal expansion, times Skodje and Truhlar's tunnelling factor for a parabolic barrier. A prefactor is one saddle's rate divided by exp(−barrier/kT), so it includes the zero-point energy, which the barrier leaves out. Every method's rate has r²SCAN's prefactor, in which any other mode within 15 cm⁻¹ of zero counts as 15. The modes are the whole cell's, at the lower cutoff. Structures and charges are r²SCAN's. In, Ga and Zn count as bonded to O within 2.65, 2.35 and 2.5 Å, and to H within 2.45, 2.2 and 2.25. A bond to O is broken or made if it passes that by 0.15 Å on both sides. Coordinates are in Å from the O, the vacant site, the H or the middle of two H.", "film's_making": "The film is modelled by 8 cubic, periodic and stoichiometric cells of 180 atoms, with no surface and no hydrogen of their own. A learned potential cooled each from a melt, at 10 K/ps from 1,900 to 700 K, at no pressure. r²SCAN relaxed the cells to zero pressure, though a cube keeps a shear stress of about 1 GPa, and aged them: it put a vacancy (neutral, and +2) or a proton at each O, or a hydride beside each metal atom, relaxed, undid that and relaxed again, and kept any form that was over 0.04 eV lower with no O–O or metal–metal bond. A wider search can still find lower ones. A sputtered or ALD film isn't made so, and its structure may differ.", "known_errors": "At 34 sites r²SCAN's search was repeated with twice the effort and another seed. Of their 50 lowest barriers, 37 stayed within 0.05 eV. The rest moved by a median of 24%, and three several-fold, mostly as the defect began in another form. At the full cutoff and with opposite finite differences, 12 hops' r²SCAN prefactors moved by 0.08 of a decade (root mean square; 20%), but the harmonic approximation itself wasn't tested. Converged again in cells eight times as large, in r²SCAN at the lower cutoff, 61 barriers moved by 0.10 eV (root mean square; 12% of their mean), and most where the defect rearranges the film widely. Nine more had saddles whose filled level lay over r²SCAN's conduction edge or within 0.3 eV of it, and at least four of those ionised. Even with their electrons kept at the defect, the nine fell by 25% on average (17% in HSE06 at those structures), and two by over 75%. At the same structures, 31 r²SCAN barriers differed in VASP by 0.05 eV (root mean square; 6%). Against the RPA at the same structures, 36 barriers of defects with H were on average 12% lower in r²SCAN, and 7 to 8% in HSE06 and DD-PBE0, while HISS's scattered by 12%. For 24 of bare vacancies, the root mean square difference was 5% in HSE06 and DD-PBE0, 10% in r²SCAN and 14% in HISS. ", "lab_check": "We found no measurement of single hops in a film, or of H⁻'s, so only H⁺'s long-range diffusion was tested. For H⁺ in crystalline In₂O₃, HSE06's diffusivity at 450 °C was 6 times the measured one, within our bar of 30 times, but its activation energy was 44% (0.21 eV) too high, which misses our bar of 25%. In amorphous InGaZnO₄, HSE06's diffusivity (a geometric mean of eight cells) was off from four measured ones by a factor of 12 (from the logarithms' root mean square), within the bar of 30, being about 12 times too low at 100 °C and 19 times too high at 400. Its activation energy was 54% (0.44 eV) over the slope through those four, which misses the bar of 25%, and the other methods' were 46 to 68% over. The search was widened after the first comparison, in which HSE06 had a factor of 14 and 61%. The four are from one study, by way of a later paper's figure, of films rich in H whose ratio we took to be 1:1:1, and don't lie on one line: deuterium's slope up to 200 °C is 0.89 eV, and H's from 300 °C is 1.29. In crystalline ZnO, where we set no bar as measured slopes disagree, HSE06's diffusivity at 300 °C was about 85 times two measured ones, which traps may lower. Models of films' anneals and transistors' drift that were built on like calculations have missed their tests against measurements.", "cell": {"atoms": "In48 Ga24 O108", "side_Å": 13.19, "film's_density_g/cm³": 6.44}, "site": "cell 3, site 110, an O that was chosen at random, apart from its cell's others", "charges": [{"charge": "+1", "start": {"hydrogen_is": "a hydroxyl", "hydrogen": [{"nearest_O_Å": 0.985, "next_O_Å": 1.84, "between_those_O_Å": 2.83, "nearest_O's_metals": "In at 2.13 Å (6 O), In at 2.16 Å (6 O)", "Bader_charge_e": 0.59}]}, "search": "18 relaxations at neighbouring places, 30 NEBs and 33 saddles", "hops": [{"hop": "the proton moves to another O", "saddles_on_the_way": 2, "H_moves_Å": [2.74], "film's_change": {"furthest_move": "O by 0.93 Å", "move_over_0.5_Å": "6 O, 1 In and 1 Ga", "bonds_broken": "3 In–O", "bonds_made": "3 In–O and 2 Ga–O"}, "saddle": {"its_unstable_mode_moves_most": "H", "hydrogen": [{"nearest_O_Å": 1.196, "next_O_Å": 1.25, "between_those_O_Å": 2.4, "nearest_O's_metals": "In at 2.10 Å (6 O), In at 2.15 Å (6 O), In at 2.29 Å (6 O)", "Bader_charge_e": 0.61}], "atoms_within_3.5_Å_of_the_moving_H_xyz": "H 0.00 0.00 0.00; O -0.17 1.15 -0.27; O 0.46 -1.16 -0.12; In 1.17 0.42 -1.78; O -1.90 -0.83 1.32; Ga -0.54 -2.05 1.45; In -2.00 1.70 0.60; Ga -0.47 -2.26 -1.41; O -0.94 1.37 2.45; In 1.16 0.69 2.69; O 0.14 -1.07 -2.83; O 0.68 -1.40 2.72; O 2.15 2.13 -1.14; In 0.74 3.23 -0.03; O 3.28 -0.07 -1.13; O 1.87 2.47 1.58", "imaginary_wavenumber_cm⁻¹": 936}, "end": {"hydrogen_is": "a hydroxyl", "hydrogen": [{"nearest_O_Å": 0.977, "next_O_Å": 2.12, "between_those_O_Å": 2.97, "nearest_O's_metals": "In at 2.20 Å (5 O), In at 2.21 Å (6 O), In at 2.36 Å (6 O)", "Bader_charge_e": 0.6}]}, "end_over_the_start_eV": {"r²SCAN": 0.52, "HSE06": 0.73, "DD-PBE0": 0.75, "HISS": 1.07}, "barrier_eV": {"r²SCAN": 0.86, "HSE06": 1.06, "DD-PBE0": 1.09, "HISS": 1.44, "HSE06, relaxed": 1.06}, "barrier's_range_across_methods": {"eV": 0.58, "percent_of_their_mean": 53}, "zero-point_change_eV": -0.2, "other_saddles_that_slow_it": [{"over_r²SCAN's_highest_eV": {"r²SCAN": -0.17, "HSE06": -0.18, "DD-PBE0": -0.2, "HISS": -0.28}, "imaginary_wavenumber_cm⁻¹": 81, "zero-point_change_eV": -0.08, "prefactor_THz": {"100 °C": 46.0, "250 °C": 32.0, "400 °C": 28.0}}], "rates": {"100 °C": {"prefactor_THz": 2200.0, "log10_of_the_rate_per_second": {"r²SCAN": 3.7, "HSE06": 1.0, "DD-PBE0": 0.6, "HISS": -4.0, "HSE06, relaxed": 1.0}, "range_in_decades": 7.7, "H's_rate_over_D's": 2.5}, "250 °C": {"prefactor_THz": 580.0, "log10_of_the_rate_per_second": {"r²SCAN": 6.4, "HSE06": 4.5, "DD-PBE0": 4.2, "HISS": 0.9, "HSE06, relaxed": 4.5}, "range_in_decades": 5.4, "H's_rate_over_D's": 1.9}, "400 °C": {"prefactor_THz": 290.0, "log10_of_the_rate_per_second": {"r²SCAN": 7.9, "HSE06": 6.4, "DD-PBE0": 6.2, "HISS": 3.7, "HSE06, relaxed": 6.4}, "range_in_decades": 4.2, "H's_rate_over_D's": 1.7}}, "notes": ["At the end, relaxing in HSE06 led to another structure, with a move of 0.5 Å, so that has no value.", "Its rates, and H's over D's (in r²SCAN), count the other saddle given too, while the barrier and the prefactor beside them are those of r²SCAN's highest alone. A height over it is from single points at both saddles, as the search left them, with spin tested only at a narrow gap. Relaxed HSE06 takes HSE06's."]}, {"hop": "the proton moves to another O", "saddles_on_the_way": 2, "at_the_highest": "H turns on its O", "H_moves_Å": [3.57], "film's_change": {"furthest_move": "Ga by 0.91 Å", "move_over_0.5_Å": "1 Ga and 1 O", "bonds_broken": "1 Ga–O", "bonds_made": "1 Ga–O"}, "saddle": {"its_unstable_mode_moves_most": "H", "hydrogen": [{"nearest_O_Å": 0.967, "next_O_Å": 2.15, "between_those_O_Å": 2.82, "nearest_O's_metals": "In at 2.20 Å (6 O), In at 2.35 Å (7 O), In at 2.37 Å (5 O)", "Bader_charge_e": 0.55}], "atoms_within_3.5_Å_of_the_moving_H_xyz": "H 0.00 0.00 0.00; O 0.40 0.80 -0.37; O 1.00 -1.43 1.25; O -2.09 -0.79 -0.17; In 2.18 -0.49 -0.42; In -1.89 1.33 -0.06; In -0.66 -2.36 0.33; O 0.80 -1.93 -1.61; O -1.71 1.55 1.96; In 0.86 1.93 -2.37; O 1.42 1.36 2.55; O -1.54 -0.33 -2.87; O -1.03 2.85 -1.26; O 2.73 0.70 -2.07", "imaginary_wavenumber_cm⁻¹": 514}, "end": {"hydrogen_is": "a hydroxyl", "hydrogen": [{"nearest_O_Å": 0.983, "next_O_Å": 1.89, "between_those_O_Å": 2.8, "nearest_O's_metals": "In at 2.15 Å (6 O), In at 2.22 Å (5 O)", "Bader_charge_e": 0.61}]}, "end_over_the_start_eV": {"r²SCAN": 0.41, "HSE06": 0.48, "DD-PBE0": 0.49, "HISS": 0.6, "HSE06, relaxed": 0.48}, "barrier_eV": {"r²SCAN": 0.91, "HSE06": 0.92, "DD-PBE0": 0.93, "HISS": 0.96, "HSE06, relaxed": 0.92}, "barrier's_range_across_methods": {"eV": 0.05, "percent_of_their_mean": 6}, "zero-point_change_eV": -0.03, "rates": {"100 °C": {"prefactor_THz": 16.0, "log10_of_the_rate_per_second": {"r²SCAN": 0.9, "HSE06": 0.7, "DD-PBE0": 0.7, "HISS": 0.2, "HSE06, relaxed": 0.8}, "range_in_decades": 0.7, "H's_rate_over_D's": 1.5}, "250 °C": {"prefactor_THz": 14.0, "log10_of_the_rate_per_second": {"r²SCAN": 4.4, "HSE06": 4.3, "DD-PBE0": 4.2, "HISS": 3.9, "HSE06, relaxed": 4.3}, "range_in_decades": 0.5, "H's_rate_over_D's": 1.4}, "400 °C": {"prefactor_THz": 14.0, "log10_of_the_rate_per_second": {"r²SCAN": 6.3, "HSE06": 6.2, "DD-PBE0": 6.2, "HISS": 5.9, "HSE06, relaxed": 6.3}, "range_in_decades": 0.4, "H's_rate_over_D's": 1.3}}}, {"hop": "the proton moves to another O", "saddles_on_the_way": 2, "H_moves_Å": [3.56], "film's_change": {"furthest_move": "Ga by 1.00 Å", "move_over_0.5_Å": "1 Ga", "bonds_broken": "1 Ga–O", "bonds_made": "2 Ga–O"}, "saddle": {"its_unstable_mode_moves_most": "H", "hydrogen": [{"nearest_O_Å": 1.129, "next_O_Å": 1.34, "between_those_O_Å": 2.38, "nearest_O's_metals": "In at 2.09 Å (5 O), In at 2.11 Å (5 O), In at 2.33 Å (5 O)", "Bader_charge_e": 0.6}], "atoms_within_3.5_Å_of_the_moving_H_xyz": "H 0.00 0.00 0.00; O 0.47 -1.00 -0.24; O 0.03 1.15 0.68; In 1.99 0.58 0.53; O -1.86 -0.74 1.53; Ga -2.51 0.22 0.06; In -0.38 -2.20 1.28; O -2.01 1.56 -1.06; In -0.50 2.86 -0.34; O -2.39 -1.32 -1.06; In 0.78 -1.98 -2.06; O 1.97 0.66 -2.12; O -0.47 -0.56 -3.39", "imaginary_wavenumber_cm⁻¹": 643}, "end": {"hydrogen_is": "a hydroxyl", "hydrogen": [{"nearest_O_Å": 0.974, "next_O_Å": 2.32, "between_those_O_Å": 2.96, "nearest_O's_metals": "In at 2.18 Å (5 O), In at 2.22 Å (5 O), In at 2.27 Å (6 O)", "Bader_charge_e": 0.59}]}, "end_over_the_start_eV": {"r²SCAN": 0.73, "HSE06": 0.76, "DD-PBE0": 0.76, "HISS": 0.85, "HSE06, relaxed": 0.75}, "barrier_eV": {"r²SCAN": 1.08, "HSE06": 1.06, "DD-PBE0": 1.07, "HISS": 1.12, "HSE06, relaxed": 1.06}, "barrier's_range_across_methods": {"eV": 0.06, "percent_of_their_mean": 5}, "zero-point_change_eV": -0.1, "rates": {"100 °C": {"prefactor_THz": 170.0, "log10_of_the_rate_per_second": {"r²SCAN": -0.3, "HSE06": -0.1, "DD-PBE0": -0.2, "HISS": -0.9, "HSE06, relaxed": -0.1}, "range_in_decades": 0.7, "H's_rate_over_D's": 2.8}, "250 °C": {"prefactor_THz": 77.0, "log10_of_the_rate_per_second": {"r²SCAN": 3.5, "HSE06": 3.6, "DD-PBE0": 3.6, "HISS": 3.1, "HSE06, relaxed": 3.7}, "range_in_decades": 0.5, "H's_rate_over_D's": 2.2}, "400 °C": {"prefactor_THz": 50.0, "log10_of_the_rate_per_second": {"r²SCAN": 5.6, "HSE06": 5.7, "DD-PBE0": 5.7, "HISS": 5.3, "HSE06, relaxed": 5.7}, "range_in_decades": 0.4, "H's_rate_over_D's": 1.9}}}]}, {"charge": "−1", "start": {"hydrogen_is": "H on metal", "hydrogen": [{"nearest_O_Å": 2.392, "its_metals": "In at 1.79 Å (5 O), In at 1.80 Å (5 O)", "Bader_charge_e": -0.42}]}, "search": "22 relaxations at neighbouring places, 14 NEBs and 23 saddles", "ionising": "It can give electrons to the conduction band, as it becomes a hydroxyl. In r²SCAN the lowest such way found has its top 0.46 eV over the start. That is only an upper bound, and has no rate, since the band lies well over its true edge at this k-point. That way is lower than any hop that was found at this charge, so in r²SCAN it would probably ionise first.", "hops": [{"hop": "H moves among the metals", "saddles_on_the_way": 1, "H_moves_Å": [2.56], "film's_change": {"furthest_move": "O by 0.88 Å", "move_over_0.5_Å": "3 O", "bonds_broken": "2 In–O", "bonds_made": "1 In–O"}, "saddle": {"its_unstable_mode_moves_most": "H", "hydrogen": [{"nearest_O_Å": 2.213, "its_metals": "In at 1.73 Å (4 O)", "Bader_charge_e": -0.34}], "atoms_within_3.5_Å_of_the_moving_H_xyz": "H 0.00 0.00 0.00; In 1.41 -0.09 -1.00; O -1.05 1.89 0.46; O -2.19 -0.98 0.02; Ga -2.10 0.49 1.12; O 0.04 -1.48 -1.94; O 2.15 -0.43 1.19; In -0.72 -2.48 -0.30; In -0.92 2.42 -1.56; O -0.68 -2.23 1.94; O -1.18 0.60 2.75; In 0.52 -0.71 2.94; O 2.16 1.89 -1.23; Ga -2.88 -0.33 -1.55; O 1.48 2.32 2.09; O -2.20 1.07 -2.49; O 1.24 -3.24 0.44", "imaginary_wavenumber_cm⁻¹": 193}, "end": {"hydrogen_is": "H on metal", "hydrogen": [{"nearest_O_Å": 2.356, "its_metals": "In at 1.83 Å (4 O), In at 2.19 Å (5 O)", "Bader_charge_e": -0.45}]}, "end_over_the_start_eV": {"r²SCAN": 0.48, "HSE06": 0.55, "DD-PBE0": 0.56, "HISS": 0.72}, "barrier_eV": {"r²SCAN": 0.71, "HSE06": 0.77, "DD-PBE0": 0.78, "HISS": 0.95, "HSE06, relaxed": 0.78}, "barrier's_range_across_methods": {"eV": 0.24, "percent_of_their_mean": 31}, "zero-point_change_eV": -0.07, "rates": {"100 °C": {"prefactor_THz": 38.0, "log10_of_the_rate_per_second": {"r²SCAN": 4.1, "HSE06": 3.2, "DD-PBE0": 3.1, "HISS": 0.8, "HSE06, relaxed": 3.1}, "range_in_decades": 3.3, "H's_rate_over_D's": 1.4}, "250 °C": {"prefactor_THz": 27.0, "log10_of_the_rate_per_second": {"r²SCAN": 6.6, "HSE06": 6.1, "DD-PBE0": 5.9, "HISS": 4.3, "HSE06, relaxed": 5.9}, "range_in_decades": 2.3, "H's_rate_over_D's": 1.3}, "400 °C": {"prefactor_THz": 23.0, "log10_of_the_rate_per_second": {"r²SCAN": 8.1, "HSE06": 7.6, "DD-PBE0": 7.5, "HISS": 6.3, "HSE06, relaxed": 7.5}, "range_in_decades": 1.8, "H's_rate_over_D's": 1.3}}, "notes": ["At the end, relaxing in HSE06 led to another structure, with a move of 0.5 Å, so that has no value."]}, {"hop": "from H on metal to a hydroxyl", "saddles_on_the_way": 2, "H_moves_Å": [2.44], "film's_change": {"furthest_move": "O by 0.70 Å", "move_over_0.5_Å": "2 O", "bonds_broken": "2 In–O"}, "saddle": {"its_unstable_mode_moves_most": "H", "hydrogen": [{"nearest_O_Å": 1.485, "its_metals": "In at 1.81 Å (3 O), In at 2.44 Å (6 O)", "Bader_charge_e": -0.07}], "atoms_within_3.5_Å_of_the_moving_H_xyz": "H 0.00 0.00 0.00; O 1.23 0.80 -0.25; In -0.32 -1.77 0.14; In 0.77 0.56 -2.25; O -1.13 2.16 0.06; In 0.48 1.80 1.60; In -2.41 0.53 -0.32; O -1.38 0.70 -2.43; O 1.66 -2.38 -0.40; O -0.03 -1.55 -2.48; In 2.92 -0.67 0.14; O -2.54 -0.12 1.67; O 2.34 0.39 1.93; O 0.19 -2.25 2.27; O -0.11 0.58 3.25", "imaginary_wavenumber_cm⁻¹": 1020}, "end": {"hydrogen_is": "a hydroxyl", "hydrogen": [{"nearest_O_Å": 0.986, "next_O_Å": 2.37, "between_those_O_Å": 2.67, "nearest_O's_metals": "In at 2.09 Å (6 O), In at 2.32 Å (6 O), In at 2.39 Å (7 O)", "Bader_charge_e": 0.46}], "trapped_electrons": {"of_the_highest_filled_level": "In with 4 O has 21% (and gains 0.78 e), In with 5 O has 8% (and gains 0.23 e)", "closest_of_those_metals": "In–In at 2.94 Å, against 3.34 in the perfect film"}}, "end_over_the_start_eV": {"r²SCAN": 0.29, "HSE06": 0.21, "DD-PBE0": 0.23, "HISS": 0.42}, "barrier_eV": {"r²SCAN": 0.99, "HSE06": 1.06, "DD-PBE0": 1.09, "HISS": 1.33, "HSE06, relaxed": 1.06}, "barrier's_range_across_methods": {"eV": 0.34, "percent_of_their_mean": 31}, "zero-point_change_eV": -0.1, "rates": {"100 °C": {"prefactor_THz": 190.0, "log10_of_the_rate_per_second": {"r²SCAN": 0.9, "HSE06": -0.1, "DD-PBE0": -0.4, "HISS": -3.7, "HSE06, relaxed": -0.1}, "range_in_decades": 4.6, "H's_rate_over_D's": 2.9}, "250 °C": {"prefactor_THz": 74.0, "log10_of_the_rate_per_second": {"r²SCAN": 4.3, "HSE06": 3.6, "DD-PBE0": 3.4, "HISS": 1.1, "HSE06, relaxed": 3.6}, "range_in_decades": 3.3, "H's_rate_over_D's": 2.0}, "400 °C": {"prefactor_THz": 49.0, "log10_of_the_rate_per_second": {"r²SCAN": 6.3, "HSE06": 5.7, "DD-PBE0": 5.5, "HISS": 3.7, "HSE06, relaxed": 5.7}, "range_in_decades": 2.5, "H's_rate_over_D's": 1.7}}, "notes": ["At the end, in r²SCAN, the highest filled level lies over the conduction edge or within 0.3 eV of it, so in a larger cell the band may take its electrons.", "At the end, relaxing in HSE06 led to another structure, with a move of 0.5 Å, so that has no value."]}]}], "note_on_the_runs": "A run of rough relaxations has up to four, with the time of all and the steps of the longest.", "run_times": ["rough r²SCAN relaxations of a search, in our DFT code, 11 runs (181 atoms): 182 to 1,690 s each on 4 vCPUs (AMD EPYC, Intel Xeon).", "rough r²SCAN bands, with their saddles and descents, in our DFT code, 31 runs (181 atoms): 113 to 6,100 s each on 8 vCPUs (AMD EPYC, Intel Xeon).", "rough r²SCAN bands, with their saddles and descents, in our DFT code, 13 runs (181 atoms): 399 to 5,199 s each on 4 vCPUs (AMD EPYC, Intel Xeon).", "r²SCAN saddle search and single point, in our DFT code, 6 runs (181 atoms): 225 to 624 s each on 8 vCPUs (AMD EPYC, Intel Xeon).", "single points in HSE06, DD-PBE0, HISS, with the search for lower states, in our DFT code, 10 runs (181 atoms): 42 to 80 s each on one H100.", "HSE06 saddle search and single point, in our DFT code, 5 runs (181 atoms): 33 to 42 s each on one H100.", "r²SCAN relaxation and single point, in our DFT code, 5 runs (181 atoms): 174 to 380 s each on 8 vCPUs (AMD EPYC, Intel Xeon).", "HSE06 relaxation and single point, in our DFT code, 5 runs (181 atoms): 26 to 45 s each on one H100.", "the whole cell's rough r²SCAN force constants, by finite differences, in our DFT code, 8 runs (181 atoms): 232 to 361 s each on one H100.", "single points in r²SCAN, HSE06, DD-PBE0, HISS, with the search for lower states, in our DFT code, 2 runs (181 atoms): 48 to 54 s each on one H100."]}